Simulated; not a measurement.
{"step": "MoOF4* → MoF4* + O*", "face": "Mo(321)", "about": "Part of a network of reactions for the thermal atomic layer deposition of Mo on itself. The slab was cut from the crystal at rev-vdW-DF2's lattice (a = 3.149 Å), and is 8.2 Å thick, with its lowest 45% of atoms held. It has narrow (110) terraces, between close-packed steps. In rev-vdW-DF2's tests of this slab with Cl, CO and an adatom, a finer k-mesh than the energies' moved an energy of adsorption by up to 0.02 eV (0.9%), a wider cell (where the site was the same) by 0.010 eV (0.5%), and more held layers by 0.007 eV (0.4%), where the percentages are of those energies' mean size.", "method": "Plane-wave PAW DFT in our DFT code. rev-vdW-DF2 made the structures and vibrations, from starts that learned potentials proposed, and r²SCAN+rVV10, optB88-vdW and RPBE are single points on those structures. optB88-vdW is close kin to rev-vdW-DF2, so their agreement shows little, and RPBE has no dispersion, so it binds large fragments too weakly. A star marks what is adsorbed. Each fragment is alone in its cell on a clean face, where a film that grows is crowded and rough. Energies are electronic, with no zero-point energy unless they say so. The slab is Mo66, with its lowest 30 atoms held, in a cell of 1.11 nm² by 25 Å, with a dipole correction. Its k-mesh is 2×2 shifted for structures and 3×3 for energies, which are extrapolated from a Gaussian smearing of 0.2 eV. Each energy had a search for lower electronic states. rev-vdW-DF2's also tested for a magnet, and the other methods have spin only where it found one. Wavenumbers are with the slab held still, so by the reduced mass the stretch of a bond to one of its atoms is too low, by up to about half where that atom is much the lighter. Reactants and products are each at their lowest found, and apart, from runs that aren't among those timed here. For a metal complex that any cycle doses, a whole silane, H2, O2, O3 and N2O, that is only among the forms in which it lands from the gas. Free molecules and solids were relaxed in rev-vdW-DF2 too, in cells and meshes of their own, and each method has one cutoff for them and the slab. Atoms count as bonded within 1.22 times the sum of their covalent radii plus 0.1 Å, and hollows of different stacking aren't told apart.", "search": "The learned potential PET-MAD began 18 scans and 40 guesses with the bonds half made, and refined the lowest, which it also tried at 24 other places. Another learned potential climbed from 32 copies of the lowest tops. DFT tried 2 of the lowest paths, and a lower one may exist. Moves between sites and conformers are taken to be faster than the step. One calculator jumped between all these structures, which is the likely cause of any warning on its trajectory's energy.", "known_errors": ["Against 15 barriers of small molecules on Ru, Rh, Ir and NiAl, derived from measurements (three are those of functionals that match molecular beams, one of them RPBE), the mean absolute error was 0.41 eV (46% of the mean size) in rev-vdW-DF2, 0.50 (55%) in r²SCAN+rVV10, 0.35 (39%) in optB88-vdW and 0.16 (18%) in RPBE. On average rev-vdW-DF2 put the 7 from the gas 0.56 eV (77%) too low, the 5 splittings on the surface 0.29 eV (31%) too low and the 3 recombinations 0.28 eV (22%) too high. In rev-vdW-DF2, 29 differences between them of over 0.2 eV (0.87 on average) were 58% off, and 86% had the right sign. So rev-vdW-DF2 missed our pass mark (0.2 eV and 25%, with differences under 50% off and 85% right in sign). RPBE met it. Trends between faces are barely tested. No measured case had a halogen, a precursor or a large ligand, or was on Mo or a silicide.", "In all 26 whole reactions that were checked against tabulated enthalpies (of metal halides, carbonyls and RuO₄), all four methods put the way from the gaseous precursor to the film too far uphill, by a mean 1.6 to 1.9 eV a molecule (47% to 57% of the mean size). Their spread doesn't show this error, and how it's shared among the steps is unknown.", "A random 162 steps were searched again on PET-MAD alone, about three times as hard and from another seed. In rev-vdW-DF2 its top was over 0.1 eV lower (about 14% of a typical barrier) in 24, and that much higher in 11. Only 10 of the lower ones were converged saddles that lead to the products, and those were at most 0.5 eV lower.", "As a test of the program alone, VASP made r²SCAN+rVV10 single points on the same structures for 1099 steps of smaller fragments without spin. Its barriers differed from our DFT code's by a mean 0.004 eV (0.6% of their mean size), and by at most 0.03."], "outcome": "On the lowest proposed path DFT found no saddle, and its start relaxed straight to the products. The top is no stationary point: DFT relaxed it with its reacting coordinates held where PET-MAD's path was highest, and with springs on any other bond within the adsorbate that was about to part.", "top_above_the_reactants_eV": {"rev-vdW-DF2": 0.17, "r²SCAN+rVV10": 0.12, "optB88-vdW": 0.13, "RPBE": 0.34, "range": "0.22 eV, 116% of their mean size (0.05 eV without RPBE)"}, "top_above_the_free_molecule_eV": {"rev-vdW-DF2": -4.25, "r²SCAN+rVV10": -4.96, "optB88-vdW": -4.32, "RPBE": -2.4, "range": "2.56 eV, 64% of their mean size (0.71 eV without RPBE)", "signs": "agree"}, "reaction_energy_eV": {"rev-vdW-DF2": -1.05, "r²SCAN+rVV10": -1.14, "optB88-vdW": -1.05, "RPBE": -1.07, "range": "0.09 eV, 8% of their mean size (0.09 eV without RPBE)", "signs": "agree"}, "rates": {"about": "By transition-state theory, at kT/h over the highest in free energy of the top and the two sides, with no tunnelling, diffusion or count of equivalent paths. Where two fragments meet, a constant is per site, and is to be multiplied by both coverages. The adsorbate's atoms vibrate harmonically on a rigid slab, with imaginary modes and those under 50 cm⁻¹ raised to that, which understates the entropy of what is loosely bound.", "°C": [200, 300, 400], "forward": {"rev-vdW-DF2_zero_point_change_to_the_top_eV": -0.02, "rev-vdW-DF2_prefactor_over_the_top_at_300_°C_per_s": "2.4e+12", "log10_rate_constant_per_s": {"rev-vdW-DF2": [10.8, 11.1, 11.3], "r²SCAN+rVV10": [11.3, 11.5, 11.6], "optB88-vdW": [11.2, 11.4, 11.6], "RPBE": [9.0, 9.6, 10.0], "range": [2.3, 1.9, 1.6], "range_without_RPBE": [0.5, 0.4, 0.3]}}, "backward": {"rev-vdW-DF2_zero_point_change_to_the_top_eV": -0.01, "rev-vdW-DF2_prefactor_over_the_top_at_300_°C_per_s": "1.9e+12", "log10_rate_constant_per_s": {"rev-vdW-DF2": [-0.6, 1.7, 3.3], "r²SCAN+rVV10": [-1.1, 1.3, 2.9], "optB88-vdW": [-0.2, 2.0, 3.5], "RPBE": [-2.5, 0.1, 1.9], "range": [2.3, 1.9, 1.6], "range_without_RPBE": [0.9, 0.7, 0.6]}}, "from_the_gas": {"about": "Of an ideal gas that is trapped at every collision, and then either leaves or takes this step, on 15 sites a nm².", "collisions_per_site_and_s_at_10_Pa": [5900.0, 5400.0, 4900.0], "log10_chance_per_collision": {"rev-vdW-DF2": [0.0, 0.0, 0.0], "r²SCAN+rVV10": [0.0, 0.0, 0.0], "optB88-vdW": [0.0, 0.0, 0.0], "RPBE": [0.0, 0.0, 0.0], "range": [0.0, 0.0, 0.0], "range_without_RPBE": [0.0, 0.0, 0.0]}}}, "in_rev-vdW-DF2": {"apart": {"MoOF4*": "Mo to 6 Mo; F to 1 Mo (×3); O to 3 Mo", "MoF4*": "Mo to 6 Mo; F to 1 Mo (×4)", "O*": "O to 3 Mo"}, "along_the_path": {"top": {"eV_against_the_top_on_the_structures_mesh": 0.0, "parting_Mo1–O6_Å": 2.43, "bonded": "Mo to 5 Mo; F to 1 Mo (×4); O to 3 Mo"}, "after": {"eV_against_the_top_on_the_structures_mesh": -0.67, "parting_Mo1–O6_Å": 3.49, "bonded": "Mo to 6 Mo; F to 1 Mo (×4); O to 3 Mo"}}, "at_the_top": {"bonds_to_the_slab_Å": {"Mo1–Mo(s)": [2.52, 2.65, 2.8, 3.12, 3.25], "F2–Mo(s)": [2.11], "F3–Mo(s)": [2.14], "F4–Mo(s)": [2.09], "F5–Mo(s)": [2.23], "O6–Mo(s)": [2.05, 2.08, 2.1]}, "own_bonds_Å": {"Mo1–F2": 2.06, "Mo1–F3": 2.1, "Mo1–F4": 2.12, "Mo1–F5": 2.15, "Mo1–O6": 2.43}, "bader_charge_e": -2.48, "bader_charges_e": {"Mo1": 1.33, "F2": -0.67, "F3": -0.69, "F4": -0.69, "F5": -0.69, "O6": -1.08}, "work_function_eV": {"clean": 4.45, "with_it": 4.88}, "d_band_centre_of_the_bonded_atoms_when_clean_eV": -0.2, "largest_move_of_a_slab_atom_Å": 0.15, "wavenumbers_cm-1": "49i 88 133 143 161 179 202 249 259 277 293 338 358 372 398 423 435 502", "structure_Å": "Mo1 0.00 0.00 0.97; F2 2.00 -0.33 1.33; F3 -1.92 -0.09 1.80; F4 0.17 -1.95 1.78; F5 0.77 1.90 1.61; O6 -1.17 1.98 0.17; Mo(s) -0.26 -0.49 -1.49; Mo(s) 0.78 1.99 -0.62; Mo(s) 2.69 0.06 -0.62; Mo(s) -0.19 -3.13 0.09; Mo(s) -2.32 -1.26 0.05; Mo(s) -2.26 1.38 -1.45; Mo(s) -1.27 3.87 -0.69"}}, "doubts": ["Some of these results are doubtful; see the notes after them."], "notes_on_the_results": {"doubts": ["On PET-MAD the molecule broke as it landed in 39 of 112 tries, so it probably also has a faster way to split than this one."]}, "run_times": ["a search for a fragment's poses with the learned potential PET-MAD (72 atoms): 1,143 s on 16 vCPUs (Intel Xeon).", "a search for a step's saddles with the learned potential PET-MAD (72 atoms): 1,715 s on 16 vCPUs (Intel Xeon).", "rev-vdW-DF2 search for a saddle and its ends in our DFT code, with the learned potential PET-MAD choosing the steps, 2 runs (72 atoms): 167 to 5,301 s each on 16 vCPUs (AMD EPYC, Intel Xeon).", "rev-vdW-DF2 relaxation of a slab in our DFT code (66 atoms): 29 s on 16 vCPUs (AMD EPYC).", "rev-vdW-DF2 single point on a slab in our DFT code, with a search for lower electronic states, 3 runs (66 to 72 atoms): 16 to 348 s each on 16 vCPUs (AMD EPYC).", "r²SCAN+rVV10 single point on a slab in our DFT code, with a search for lower electronic states, 2 runs (66 to 72 atoms): 117 to 269 s each on 16 vCPUs (AMD EPYC, Intel Xeon).", "optB88-vdW single point on a slab in our DFT code, with a search for lower electronic states, 2 runs (66 to 72 atoms): 36 to 56 s each on 16 vCPUs (AMD EPYC).", "RPBE single point on a slab in our DFT code, with a search for lower electronic states, 2 runs (66 to 72 atoms): 34 to 67 s each on 16 vCPUs (AMD EPYC, Intel Xeon).", "searches for saddles and their ends with a learned potential, and not DFT (72 atoms): 16 s on one shared H100.", "rev-vdW-DF2 force constants of an adsorbate by finite differences in our DFT code (72 atoms): 1,339 s on 16 vCPUs (Intel Xeon)."]}